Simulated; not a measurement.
{"formula": "SrAu2O4", "space_group": "I4_1/a", "property": "point defect", "of": {"defect": "Co on Sr's site"}, "method": {"name": "r²SCAN supercell at one k-point, searched from several starting structures in PBEsol, corrected for its size, and set against HSE06's band edges", "program": "VASP 6.6.1, with our DFT code for the band edges and the permittivity, and pydefect 0.10.1 for the correction", "known_error": "Twenty-nine levels of Ti to Cu, nearly all in tetrahedral semiconductors, were 0.2 eV from measured ones on average, but both in gaps of over 3.5 eV were 0.8 too high; formation energies were 0.5 eV off for Schottky and Frenkel pairs, nearly all in halides, and a like calculation of neutral oxygen vacancies was 0.8 eV off."}, "notes": ["Charges from +3 to −1 were calculated, in a supercell of 70 atoms whose images lie 10.2 Å apart. There, at one mean-value k-point, away from Γ, VASP relaxed 28 defect structures with PBEsol, and then, with r²SCAN, the best at each charge that the defect held. A relaxation stops, often at its first step in the second functional, once it is predicted to gain under 4 meV more in the first or 8 meV in the second, and that gain is counted. One that runs out of steps may have up to 50 meV left. The size correction (after Kumagai and Oba) uses a static permittivity of 8.9 to 10.8 by axis.", "Where Co has a partly filled d or f shell, its levels are less sure, since r²SCAN misplaces such a shell.", "The remaining notes are on the crystal's structure and ground state.", "In our tests on compounds of Rh, Ir, Pd, Pt or Au with oxygen or a halogen, the gap in r²SCAN was typically 30 to 50% narrower than HSE06's, which may itself be too wide.", "With spin–orbit coupling a gap in r²SCAN is usually too narrow, so it needn't be nearer the real one than the gap without."], "caution": "Some of these results are doubtful; see the notes after them.", "values": {"host_band_gap_eV": 3.25, "stable_charges": [1, 0], "transition_levels": [{"charges": "+1/0", "above_valence_band_eV": 0.86, "below_conduction_band_eV": 2.4}], "formation_energy_with_fermi_level_at_valence_band_top_eV": {"+1": 2.96, "0": 3.81, "-1": 7.11}, "formation_energy_with_fermi_level_in_mid_gap_eV": 3.81, "growth_for_these_energies": {"chemical_potentials_from_elements_at_0_K_eV": {"Co": -2.44, "Sr": -5.19}, "in_equilibrium_with": ["elemental Au", "solid Sr₅Au₂O₈ from the Materials Project", "solid Sr₅Co₄O₁₂ from the Materials Project"]}, "unpaired_electrons": {"+1": 4, "0": 3}, "capture_of_a_carrier": {"charge_before": 1, "captures": "electron", "zero_phonon_line_eV": 2.4, "relaxation_energy_eV": 0.23, "mean_phonon_energy_meV": 51, "huang_rhys_factor": 4.5, "classical_barrier_to_nonradiative_capture_eV": 5.03, "emission_peak_if_radiative_eV": 2.17, "emission_width_at_300_K_eV": 0.3}}, "structure": {"origin_choice": 2, "cell": {"a": 6.213, "c": 10.188}, "sites": [["Sr", "4a", 0, 0.25, 0.125], ["Au", "8d", 0, 0, 0.5], ["O", "16f", 0.151, 0.4692, 0.3268]], "relaxed_in": "r²SCAN", "starting_structure": "a measured one from the Crystallography Open Database"}, "ground_state": {"method": "r²SCAN", "program": "our DFT code", "energy_above_hull_meV_per_atom": 0, "magnetic_order": "none"}, "notes_on_the_results": {"notes": ["Aligned by the mean electrostatic potential, HSE06's valence-band top lies 0.92 eV below r²SCAN's, and its conduction-band bottom 0.43 eV above r²SCAN's, whose gap is 1.90 eV with the supercell's settings. These values leave out spin–orbit coupling, which narrows the ground state's gap by 0.11 eV. Unless it is said below, a deep level stays put while those edges move, so its depth changes by that edge's shift.", "No negative state was found to be stable in the gap (though the crossing (0/−1) lies only 0.04 eV inside the conduction band).", "At a charge of +1, with four unpaired electrons and 75% of the atoms' spin on one Co, it has 6 O at 1.95 to 2.79 Å, where Sr had 8 O at 2.61 to 2.64 Å (of which 2 O are now 3.09 to 3.24 Å away), and lies 0.6 Å off the site. At a charge of 0, with three unpaired electrons and 92% of the atoms' spin on one Co, it has 6 O at 2.03 to 2.77 Å, where Sr had 8 O at 2.61 to 2.64 Å (of which 2 O are now 3.04 to 3.25 Å away), and lies 0.6 Å off the site.", "By these energies the crystal can't form from O₂ at 1000 K and 1 bar (−1.10 eV for O), so the growth that needs the least of that gas is taken, whether or not it is the best.", "At a charge of +1 the defect can capture an electron from the conduction-band bottom, which frees 2.40 eV. The atoms then move, by 2.2 amu^½ Å in mass-weighted distance, and give 0.23 eV to phonons, so the emission peaks at 2.17 eV. Of that relaxation, 0.10 eV is the correction for the cell's size, mostly for the ions' polarisation beyond it. The motion and its forces are only those within the cell. By the forces that set off that motion, the phonons' mean energy is 51 meV, and so the Huang–Rhys factor is 4.5. That makes the band 0.26 eV wide at half its height in the cold, and 0.30 eV at 300 K. The two states' parabolas cross 5.0 eV up, which is the classical barrier to capture without light. Any error in HSE06's gap passes into these energies. Stiff modes rule the phonons' mean energy, so the Huang–Rhys factor is a lower bound. This isn't the light of a transition within Co's own d or f shells, which wasn't calculated. In our tests in GaN, this method's emission peaks were 0.15 to 0.9 eV too low.", "With the Fermi level at the valence-band top, the formation energy is 6.54 eV at a charge of +3 and 5.73 eV at +2. By these runs those charges are never stable, and in a larger cell the defect may not keep them.", "At a charge of −1, where it isn't stable, the last carriers may be the band's own, which only so small a cell holds near the defect. The level (+1/0) lies inside r²SCAN's own valence band, and would leave the gap if it moved with that edge to HSE06's. Only the nearest neighbours are listed, so longer bonds may be left out. HSE06 often makes so wide a gap too narrow, by a few tenths of an eV or, in the widest, by over 2 eV, so levels may lie further from one edge or both than is given, and one just inside the true gap may be missed. The edges' error also passes into the formation energies of charged states, and of those with a shallow or localised carrier."]}, "run_times": {"this_property": ["Our DFT code, r²SCAN single point (14 atoms, 4×4×4 k-mesh): 8 s on 4 vCPUs (AMD EPYC).", "Our DFT code, HSE06 single point with band energies (14 atoms, 4×4×4 k-mesh, bands at 2 k-points): 44 s on 16 vCPUs (AMD EPYC).", "Our DFT code, r²SCAN single point with band energies (14 atoms, 5×5×5 k-mesh, bands at 4 k-points): 10 s on 4 vCPUs (AMD EPYC).", "Our DFT code, r²SCAN DFPT Γ-point phonons, permittivity and Born charges with their ground state (14 atoms, 75 k-points, further k-points of its own for the field's response): 20 s on 16 vCPUs (AMD EPYC).", "pydefect, finite-size charge corrections, 31 runs: 2 to 3 s each on 4 vCPUs (AMD EPYC), summing to 67 s.", "Its runs, timed or not, include those on the perfect crystal, and any on an element, but not those behind its hull of competing phases."]}}